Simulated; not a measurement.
{"formula": "C32H36Cl2N4O4Ru", "space_group": "P-1", "property": "relaxed structure and formation energy", "method": {"name": "r²SCAN+rVV10", "program": "dft", "known_error": "On molecular and organic crystals with hydrogen in our tests, none with a Hubbard U, it put 14 formation energies 0.1 eV per atom below their measured enthalpies, and made volumes 5% too small, on average. Its competing phases and elements may have used any of our builds. Put on one zero, their energies agreed within 0.13 meV per atom in nine of ten, but about one magnetic run in fifty ended in another state."}, "notes": ["The hull is built from a list of measured and predicted phases of these elements, in the same method. Most of those were relaxed by a learned potential and then loosely by DFT, which in a few left the potential's cell as it was.", "In our tests the cohesive energies of 22 transition metals missed by 0.4 eV per atom on average, and a compound carries its elements' errors in proportion.", "The formation energy leaves out zero-point energy, which matters with so much hydrogen.", "The cohesive energy is relative to free atoms, and not to free molecules.", "An organic compound can lie far above the hull and still keep, since its bonds change only over high barriers.", "The groups are judged by their atoms' distances, and leave out bonds to metals.", "A label such as N1 counts that element's sites, in the structure's order.", "The formation energy is relative to N₂ molecules, H₂ molecules, hcp Ru, graphite, O₂ molecules and Cl₂ molecules.", "Our list of phases has no other structure of this formula, so none was compared."], "caution": "Some of these results are doubtful; see the notes after them.", "values": {"formation_energy_eV_per_atom": -0.188, "energy_above_hull_meV_per_atom": 177, "cohesive_energy_eV_per_atom": 4.88, "band_gap_eV": 1.02, "gap_is_direct": false, "least_direct_gap_eV": 1.05, "density_g_per_cm3": 1.61, "volume_Å3_per_atom": 9.28, "magnetic_order": "none", "covalent_groups_of_non_metals_per_formula_unit": {"C13H12N2O": 2, "C3H6O": 2}, "dimensions_of_bonding": 0, "is_polar": false, "nearest_neighbours_Å": {"H–O": 0.98, "H–C": 1.08, "C–O": 1.22, "N–C": 1.3, "C–C": 1.38, "N–Ru": 2.07, "H–Cl": 2.11}, "neighbours": {"N1 and N2": "2 C at 1.30 to 1.41 Å (116 to 117° apart) and 1 Ru at 2.07 Å", "H1, H2, H3, H4, H5, H6, H7, H8, H10, H11, H12, H13, H14, H15, H16, H17 and H18": "1 C at 1.08 to 1.10 Å", "H9": "1 O at 0.98 Å, facing 1 Cl at 2.11 Å (O–H···Cl 159°)", "Ru": "4 N at 2.07 Å and 2 Cl at 2.41 Å [RuN₄Cl₂ octahedron, angles 78 to 102°]", "C1, C4, C7, C13, C14 and C16": "1 H at 1.08 to 1.09 Å and 2 C at 1.38 to 1.40 Å (C–C–C 118 to 122°)", "C2 and C9": "1 H at 1.08 to 1.09 Å, 1 N at 1.30 to 1.34 Å and 1 C at 1.39 to 1.43 Å (N–C–C 118 to 123°)", "C3, C6 and C12": "3 H at 1.09 to 1.10 Å and 1 C at 1.50 Å", "C5 and C10": "1 N at 1.36 to 1.41 Å and 2 C at 1.39 to 1.43 Å", "C8 and C11": "1 O at 1.22 to 1.35 Å and 2 C at 1.39 to 1.50 Å", "C15": "3 C (1 at 1.39, 1 at 1.40 and 1 at 1.50 Å)", "O1": "1 H at 0.98 Å and 1 C at 1.35 Å", "O2": "1 C at 1.22 Å", "Cl": "1 H at 2.11 Å (bonded to another atom) and 1 Ru at 2.41 Å"}, "lowest_mixture_of_other_formulas": [{"formula": "C", "share_of_atoms": 0.361}, {"formula": "CH4", "space_group": "I-43m", "share_of_atoms": 0.222, "formation_energy_eV_per_atom": -0.258, "structure_is_from": "the Materials Project"}, {"formula": "NH3·H2O", "space_group": "Pbca", "share_of_atoms": 0.177, "formation_energy_eV_per_atom": -0.675}, {"formula": "NH4Cl", "space_group": "P-43m", "share_of_atoms": 0.152, "formation_energy_eV_per_atom": -0.706, "structure_is_from": "the Materials Project"}, {"formula": "H2O", "space_group": "R-3", "share_of_atoms": 0.076, "formation_energy_eV_per_atom": -1.067, "structure_is_from": "the Materials Project"}, {"formula": "Ru", "share_of_atoms": 0.013}], "energy_above_that_mixture_meV_per_atom": 177}, "structure": {"cell": {"a": 8.543, "b": 8.813, "c": 10.109, "alpha": 91.37, "beta": 104.85, "gamma": 93.76}, "sites": [["N", "2i", 0.0527, 0.2068, 0.1093], ["N", "2i", 0.2425, 0.9897, 0.1005], ["H", "2i", 0.0161, 0.7524, 0.458], ["H", "2i", 0.0532, 0.4397, 0.8399], ["H", "2i", 0.0598, 0.8029, 0.6339], ["H", "2i", 0.1416, 0.675, 0.9876], ["H", "2i", 0.1282, 0.6299, 0.5799], ["H", "2i", 0.1547, 0.0215, 0.4389], ["H", "2i", 0.2056, 0.5696, 0.346], ["H", "2i", 0.222, 0.0533, 0.6176], ["H", "2i", 0.2405, 0.9821, 0.858], ["H", "2i", 0.2664, 0.336, 0.6215], ["H", "2i", 0.3676, 0.055, 0.5179], ["H", "2i", 0.3704, 0.3404, 0.3687], ["H", "2i", 0.3501, 0.4265, 0.9264], ["H", "2i", 0.3758, 0.5084, 0.6906], ["H", "2i", 0.4151, 0.0899, 0.2704], ["H", "2i", 0.3901, 0.8253, 0.3032], ["H", "2i", 0.4583, 0.3826, 0.5921], ["H", "2i", 0.4887, 0.3019, 0.1354], ["Ru", "1a", 0, 0, 0], ["C", "2i", 0.019, 0.4625, 0.1775], ["C", "2i", 0.0312, 0.6687, 0.9055], ["C", "2i", 0.1073, 0.7478, 0.556], ["C", "2i", 0.1632, 0.4683, 0.2803], ["C", "2i", 0.197, 0.2149, 0.2069], ["C", "2i", 0.253, 1.002, 0.5289], ["C", "2i", 0.2541, 0.3423, 0.2944], ["C", "2i", 0.2603, 0.8341, 0.5446], ["C", "2i", 0.295, 0.0907, 0.2007], ["C", "2i", 0.3476, 0.8749, 0.0915], ["C", "2i", 0.3803, 0.8385, 0.9656], ["C", "2i", 0.3885, 0.3887, 0.6683], ["C", "2i", 0.4218, 0.7991, 0.2084], ["C", "2i", 0.4348, 0.342, 0.9201], ["C", "2i", 0.4684, 0.3095, 0.7949], ["C", "2i", 0.4887, 0.728, 0.9622], ["O", "2i", 0.3147, 0.9047, 0.8476], ["O", "2i", 0.3828, 0.7696, 0.5444], ["Cl", "2i", 0.0485, 0.1265, 0.8045]], "relaxed_in": "r²SCAN+rVV10", "before_relaxation": {"source": "a measured one from the Crystallography Open Database", "space_group": "P-1", "cell": {"a": 8.876, "b": 9.015, "c": 10.44, "alpha": 91.62, "beta": 107, "gamma": 92.2}, "sites": [["N", "2i", 0.0522, 0.2036, 0.1062], ["N", "2i", 0.2392, 0.9901, 0.0978], ["H", "2i", 0.031, 0.7495, 0.4684], ["H", "2i", 0.0457, 0.4649, 0.841], ["H", "2i", 0.08, 0.7864, 0.6231], ["H", "2i", 0.1311, 0.6776, 0.9715], ["H", "2i", 0.1347, 0.6408, 0.5681], ["H", "2i", 0.1744, 0.0088, 0.4461], ["H", "2i", 0.1965, 0.5462, 0.3222], ["H", "2i", 0.2207, 0.0315, 0.6025], ["H", "2i", 0.249, 0.965, 0.857], ["H", "2i", 0.2783, 0.3418, 0.6398], ["H", "2i", 0.3525, 0.0285, 0.5301], ["H", "2i", 0.3522, 0.3413, 0.3447], ["H", "2i", 0.3684, 0.4052, 0.9242], ["H", "2i", 0.3853, 0.4862, 0.6921], ["H", "2i", 0.3938, 0.0853, 0.2528], ["H", "2i", 0.3974, 0.8219, 0.2835], ["H", "2i", 0.4378, 0.3652, 0.6053], ["H", "2i", 0.4997, 0.2927, 0.1143], ["Ru", "1a", 0, 0, 0], ["C", "2i", 0.0175, 0.4537, 0.1714], ["C", "2i", 0.0333, 0.6749, 0.9068], ["C", "2i", 0.1132, 0.7431, 0.5513], ["C", "2i", 0.1617, 0.461, 0.2675], ["C", "2i", 0.197, 0.2139, 0.1984], ["C", "2i", 0.2506, 0.9877, 0.5291], ["C", "2i", 0.2536, 0.3393, 0.281], ["C", "2i", 0.2572, 0.8241, 0.5427], ["C", "2i", 0.2944, 0.0913, 0.1916], ["C", "2i", 0.3455, 0.8758, 0.09], ["C", "2i", 0.3753, 0.8425, 0.9687], ["C", "2i", 0.3851, 0.3815, 0.6724], ["C", "2i", 0.4207, 0.8008, 0.2039], ["C", "2i", 0.4417, 0.3357, 0.92], ["C", "2i", 0.4701, 0.305, 0.7984], ["C", "2i", 0.4814, 0.7335, 0.9662], ["O", "2i", 0.3091, 0.9093, 0.8529], ["O", "2i", 0.3753, 0.761, 0.5448], ["Cl", "2i", 0.0393, 0.1236, 0.8104]]}}, "measured": ["Measured at an unlisted temperature: a = 8.876 Å, b = 9.015 Å, c = 10.440 Å, α = 91.62°, β = 107.00° and γ = 92.20° (Inorganica Chimica Acta, 2012; COD 1512672). The relaxed volume is 8.0% smaller. In the measured cell, the relaxed fractional coordinates put every atom but H within 0.15 Å of its measured place, and every H within 0.32 Å. A measured place of H is often rough, above all where it was found with X-rays, which hardly see H and put it too near the atom that it is bonded to."], "notes_on_the_results": {"notes": ["DFT reaches this structure both by itself and after a learned potential has taken the relaxation's first steps. No distortion of lower symmetry was looked for, except any that an order of spins or orbitals brings, so the crystal may be unstable against one.", "Its volume ends 8% smaller than in the measured structure from which it began. The calculation leaves out thermal and zero-point expansion.", "The strongest bonds, judged by their lengths, form separate RuC₂₆O₂N₄H₂₄Cl₂ and C₃H₆O groups, and the shortest contact between those is H–H at 2.20 Å. That joins two of one kind of part, and not parts of different kinds. Between atoms other than H it is C–O at 3.02 Å.", "No moments survive from a start with parallel spins.", "Other spin states of Ru were relaxed from the one that is given, of a net 0 μB per Ru, with any net moment held. They kept its symmetry, so another distortion could lower them. The state of 2 μB lies 931 meV per Ru higher. Holding a net 4 μB per Ru in place of 0 costs 3.0 eV with no atom moved, so that wasn't relaxed.", "The band gap is indirect, from Γ to the zone-boundary point k = (0.5, −0.5, 0). The least direct gap lies at the zone-boundary point k = (0.5, −0.5, 0). Here k is in the reciprocal axes of the conventional cell.", "In our tests on crystals of molecules, so narrow a gap in r²SCAN+rVV10 was typically 25 to 40% narrower than HSE06's."]}, "run_times": {"relaxation_and_ground_state": ["The learned potential PET-MAD, first guess at the structure, which DFT may not use (79 atoms): 59 s on 4 vCPUs (AMD EPYC).", "r²SCAN+rVV10 single point, 4 runs (79 atoms, spin-polarised): from 41 s (18 k-points) to 1.9 min (60 k-points) on 16 vCPUs (Intel Xeon), summing to 5.0 min.", "r²SCAN+rVV10 relaxation, 7 runs (79 atoms): from 41 s (36 k-points, 2 steps) to 3.7 min (18 k-points, spin-polarised, 14 steps) on 16 vCPUs (Intel Xeon), summing to 12 min.", "r²SCAN+rVV10 single point with band energies, 2 runs (79 atoms, 18 k-points): 33 s (bands at 69 k-points) and 42 s (bands at 39 k-points) on 16 vCPUs (Intel Xeon).", "Together these used 5.0 vCPU-hours."]}}